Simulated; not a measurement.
{"formula": "As2Se2S", "space_group": "C2/m", "property": "dielectric response", "method": {"name": "r²SCAN perturbation theory for the field, and r²SCAN+rVV10 finite displacements for the vibrations, at 0 K", "program": "dft", "known_error": "In our tests against measurements, in r²SCAN, electronic permittivities of main-group and closed-shell compounds were typically 4% too high (65 crystals), and static ones over 40 were from 6 to 130% too high, the largest worst (8, mostly measured at room temperature)."}, "notes": ["In our tests on crystals that have gaps under 1.5 eV and no Pb or Bi, the electronic permittivity was up to 40% off.", "The indices and the reflectance, at normal incidence, hold well below the gap and above the vibrations, and the polarisability is by Clausius and Mossotti's relation. A single permittivity is a mean over directions, and the single index and the reflectance follow from the mean electronic permittivity. The principal indices are listed lowest first, and the birefringence is their spread.", "Tensors have x along a and y in the plane of a and b, and a Born tensor is that of the atom at its site's listed position, with a row for each direction of the field. An element's sites are numbered in the structure's order.", "The listed frequencies are harmonic, at Γ and transverse, with each degenerate set given once. Stability away from Γ wasn't calculated."], "caution": "Some of these results are doubtful; see the notes after them.", "structure": {"cell": {"a": 13.73, "b": 3.672, "c": 9.455, "beta": 95.85}, "sites": [["As", "4i", 0.1076, 0, 0.4223], ["As", "4i", 0.2938, 0, 0.8689], ["Se", "4i", 0.2672, 0, 0.3302], ["Se", "4i", 0.4758, 0, 0.7204], ["S", "4i", 0.1431, 0, 0.9568]], "relaxed_in": "r²SCAN+rVV10", "starting_structure": "a calculated one, made by putting other elements into a structure from the Materials Project or the Crystallography Open Database and relaxing it with the learned potential PET-OMat"}, "values": {"static_permittivity": 74.0, "electronic_permittivity": 14.4, "ionic_permittivity": 59.6, "refractive_index": 3.8, "principal_refractive_indices": [3.021, 3.932, 4.317], "birefringence": 1.295, "reflectance_below_the_gap": 0.34, "electronic_polarisability_Å3_per_formula_unit": 23.1, "static_permittivity_tensor": [[11.9, 0, -3.6], [0, 166, 0], [-3.6, 0, 43.8]], "electronic_permittivity_tensor": [[9.19, 0, -0.64], [0, 18.6, 0], [-0.64, 0, 15.4]], "born_charges_e": [{"site": "As1", "mean": 2.54, "tensor": [[1.69, 0, -0.26], [0, 3.31, 0], [-0.18, 0, 2.62]]}, {"site": "As2", "mean": 4.93, "tensor": [[1.84, 0, -1.15], [0, 7.51, 0], [-2.13, 0, 5.45]]}, {"site": "Se1", "mean": -2.89, "tensor": [[-0.85, 0, 0.44], [0, -4.04, 0], [-0.07, 0, -3.79]]}, {"site": "Se2", "mean": -1.57, "tensor": [[-1.01, 0, 0.5], [0, -2.47, 0], [1.01, 0, -1.22]]}, {"site": "S", "mean": -3.01, "tensor": [[-1.68, 0, 0.47], [0, -4.31, 0], [1.38, 0, -3.06]]}], "infrared_active_frequencies_cm-1": [47, 54, 84, 100, 139, 158, 170, 182, 216, 248, 273, 335], "permittivity_that_each_adds": [4.01, 36.3, 10.7, 2.93, 0.44, 1.52, 2.19, 0.03, 0.42, 0.5, 0.24, 0.29], "other_optical_frequencies_cm-1": [43, 50, 52, 77, 91, 109, 126, 150, 177, 206, 207, 219, 237, 264, 318], "highest_polar_longitudinal_frequency_cm-1": 351}, "measured": ["Measured on As40S20Se40 (amorphous): refractive index 2.7 (at 1550 nm)."], "ground_state": {"method": "r²SCAN+rVV10", "program": "dft", "energy_above_hull_meV_per_atom": 36, "magnetic_order": "none"}, "notes_on_the_results": {"notes": ["The least direct gap is only 0.94 eV in r²SCAN, whose gaps are usually too narrow, so the electronic permittivity and the figures that follow from it may be too large. In our tests r²SCAN's ε∞ was 7% above measurement in GaAs, but 29% in Cu₂O, whose band edge has d states.", "Of the 59.6 that the ions add to the mean permittivity, 36.3 comes from the vibration at 54 cm⁻¹ (kinetic energy 85% As and 15% Se) and 10.7 from that at 84 cm⁻¹ (65% Se, 18% S and 17% As). The lowest vibration that adds 0.1 or more is at 47 cm⁻¹ (55% Se and 37% As), and adds 4.01. The polar vibrations' mean frequency, weighted by what each adds and taken over inverse squares, is 60 cm⁻¹.", "The lowest optical vibration's kinetic energy is 58% Se and 37% As, and the highest one's 63% S and 34% As.", "The structure's symmetry forbids piezoelectricity.", "The remaining notes are on the crystal's structure and ground state.", "Another structure of this formula, one from our own calculations in space group P1, whose strongest bonds, judged by their lengths, form layers, lies 34 meV per atom below the crystal.", "At its size, the gap in r²SCAN+rVV10 is typically 20 to 40% too narrow, by our tests, and can be under half the real one."]}, "run_times": {"this_property": ["r²SCAN+rVV10 finite-difference Γ-point phonons with their ground state, 2 runs (10 atoms): 1.7 min (108 k-points) and 5.4 min (432 k-points) on 16 vCPUs (AMD EPYC).", "r²SCAN DFPT permittivity and Born charges with their ground state (10 atoms, 108 k-points, 525-point k-mesh for the density and further k-points of its own for the field's response): 2.8 min on 16 vCPUs (AMD EPYC).", "Together these used 2.6 vCPU-hours."]}}